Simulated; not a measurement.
{"formula": "TiAsTe4", "space_group": "C2/m", "property": "Bader charges", "method": {"name": "r²SCAN+rVV10, with Bader's analysis of the density", "program": "our DFT code", "known_error": "In our tests on over 100 crystals, our DFT code's and VASP's mean charges of an element differed by 0.01 e in the median, and by about 0.3 e at most, in perchlorates, where our DFT code's match a calculation with all the electrons."}, "notes": ["Sites are numbered by element in the order of the structure's list, and are given only where an element's atoms differ by 0.05 e or more.", "A Bader charge is not an oxidation state: in a salt it's usually smaller, and in an alloy it also counts how the atoms share the space.", "Our own script averages the atoms' charges, and gives any maximum of the density on a bond between two like atoms of a non-metal or metalloid to those atoms.", "Electrons between the atoms, as in an electride, count as an atom's unless the density has a maximum there.", "The values leave out spin–orbit coupling."], "values": {"mean_charges_e": {"Ti": 1.49, "As": 0.18, "Te": -0.42}, "charges_of_unlike_sites_e": {"Te1": -0.31, "Te2": -0.52}, "mean_basin_volumes_Å3": {"Ti": 11.0, "As": 19.7, "Te": 34.4}}, "structure": {"cell": {"a": 14.138, "b": 3.784, "c": 7.152, "beta": 118.39}, "sites": [["Ti", "2a", 0, 0, 0], ["As", "2d", 0, 0.5, 0.5], ["Te", "4i", 0.1332, 0, 0.8139], ["Te", "4i", 0.3715, 0, 0.7096]], "relaxed_in": "r²SCAN+rVV10", "starting_structure": "a calculated one from the Alexandria database"}, "ground_state": {"method": "r²SCAN+rVV10", "program": "our DFT code", "energy_above_hull_meV_per_atom": 58, "magnetic_order": "none"}, "run_times": {"this_property": ["Our DFT code, r²SCAN+rVV10 single point with Bader charges (6 atoms, 512 k-points): 8 s on 16 vCPUs (AMD EPYC)."]}}